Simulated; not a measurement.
{"formula": "Cs2SnI2Br4", "space_group": "I4/mmm", "property": "refractive index and optical absorption", "method": {"name": "r²SCAN+rVV10 by independent particles, moved to HSE06's gap, without excitons, local fields, phonons or spin–orbit coupling", "program": "dft", "known_error": "In our tests on 54 crystals with direct gaps over 1.2 eV, it missed the refractive index measured below the gap by 3% on average, while Abbe numbers were about a quarter too high, and absorption near the edge was often only half the measured."}, "notes": ["If p, d or f levels of I form a band edge, spin–orbit coupling mixes them, which can brighten a weak or forbidden transition, though not one that parity forbids.", "The onsets share the error of HSE06's gap. In our tests on 31 oxides and halides of Zn, Cd, Ga, In, Ge, Sn or Sb, HSE06's gap was nearly always narrower than the measured one, by 0.55 eV on average.", "The remaining notes are on the crystal's structure and ground state.", "With spin–orbit coupling a gap in r²SCAN+rVV10 is usually too narrow, so it needn't be nearer the real one than the gap without."], "caution": "Some of these results are doubtful; see the notes after them.", "structure": {"cell": {"a": 7.928, "c": 10.844}, "sites": [["Cs", "4d", 0, 0.5, 0.25], ["Sn", "2a", 0, 0, 0], ["I", "4e", 0, 0, 0.2616], ["Br", "8h", 0.2355, 0.2355, 0]], "relaxed_in": "r²SCAN+rVV10", "starting_structure": "a calculated one, made by putting other elements into a structure from the Materials Project or the Crystallography Open Database and relaxing it with the learned potential PET-OMat"}, "values": {"refractive_index_at_long_wavelengths": 1.99, "electronic_permittivity": 3.95, "refractive_index_at_589_nm": 2.21, "refractive_index_at_589_nm_by_polarisation": {"across c": 2.11, "along c": 2.38}, "birefringence_at_long_wavelengths": 0.091, "birefringence_at_589_nm": 0.268, "abbe_number": null, "onset_of_direct_absorption_at_1_per_μm_eV": 2.04, "onset_above_band_gap_eV": 0.49, "onset_of_direct_absorption_at_10_per_μm_eV": 2.98, "direct_absorption_at_589_nm_per_μm": 1.8, "efficiency_of_an_ideal_solar_cell_0.5_μm_thick_by_direct_absorption_percent": 15.9}, "ground_state": {"method": "r²SCAN+rVV10", "program": "dft", "energy_above_hull_meV_per_atom": 8, "magnetic_order": "none"}, "notes_on_the_results": {"notes": ["Every transition is moved up by 0.60 eV, which makes the least direct gap 1.55 eV, as in HSE06. That is also its band gap.", "The transition across r²SCAN+rVV10's least direct gap, at Γ, is forbidden or nearly so: its Kane energy 2|p|²/m is under 0.01 eV. The first transition at that point whose mean Kane energy is 1 eV or more lies 0.55 eV higher.", "Direct absorption that is under 1 per μm, but can still matter in a thick piece, begins at the least direct gap of 1.55 eV.", "The polarisations' onsets lie close together: their spread, from where one reaches 1 per μm to where all do, is 0.06 eV.", "Up to 9 eV, the mean ε₂, smoothed by 0.1 eV, has peaks of 1.3 at 3.0 eV, 4.3 at 5.8 eV and 5.5 at 8.1 eV.", "Light of 589 nm lies above the direct gap, so the index there is the real part of a complex one, which we haven't tested and which can change fast with the wavelength. The mean index rises by 0.0135 from 656 to 486 nm, for an Abbe number of 89.0, which doesn't count, since the crystal absorbs at or near those wavelengths.", "Sunlight (AM1.5G) offers 27.2 mA/cm² above the band gap of 1.55 eV, of which a film 500 nm thick on a mirror, with no reflection at its front, absorbs 14.0. With only the radiative loss of a perfect absorber with that gap, a film's efficiency would be 15.9%.", "Spin–orbit coupling, which is left out, narrows the least direct gap by 0.20 eV, and may move the onsets by as much. The absorption at 589 nm could then be much stronger.", "The remaining notes are on the crystal's structure and ground state.", "The crystal's relaxation began in space group Immm with 9 atoms in the primitive cell, and ended within 0.03 Å of the higher symmetry of space group I4/mmm.", "At its size, the gap in r²SCAN+rVV10 is typically 20 to 40% too narrow, by our tests, and can be under half the real one."]}, "run_times": {"this_property": ["HSE06 single point with band energies (9 atoms, 48 k-points, bands at 3 k-points): 32 s on 16 vCPUs (Intel Xeon).", "r²SCAN+rVV10 single point with independent-particle optics, 2 runs (9 atoms, 5×5×5 k-mesh): 37 s (1 k-point for the optics, 17 empty bands) and 6.0 min (58 empty bands, k·p interpolation between the k-points) on 4 vCPUs (Intel Xeon).", "Together these used 35 vCPU-minutes."]}}